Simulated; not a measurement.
{"formula": "PdAg9Au2", "space_group": "P4/mmm", "property": "relaxed structure and formation energy", "method": {"name": "r²SCAN", "program": "dft", "known_error": "On alloys and other crystals with few anions or none in our tests, it missed measured formation enthalpies by 0.05 eV per atom and volumes by 1.5% on average. Its competing phases and elements may have used any of our builds. Put on one zero, their energies agreed within 0.13 meV per atom in nine of ten, but about one magnetic run in fifty ended in another state."}, "notes": ["A learned potential took the relaxation's first steps, and DFT finished it. No distortion of lower symmetry was looked for, except any that an order of spins or orbitals brings, so the crystal may be unstable against one.", "The values with spin–orbit coupling rest on a further run, with no atom moved. All the others leave it out.", "The hull is built from a list of measured and predicted phases of these elements, in the same method. Most of those were relaxed by a learned potential and then loosely by DFT, which in a few left the potential's cell as it was.", "In our tests the cohesive energies of 22 transition metals missed by 0.4 eV per atom on average, and a compound carries its elements' errors in proportion.", "The states at the Fermi level are averaged over about 0.1 eV.", "A label such as Ag1 counts that element's sites, in the structure's order.", "The formation energy is relative to fcc Pd (ferromagnetic in r²SCAN, unlike the real metal; the moments lower that metal by about 10 meV per Pd atom), fcc Ag and fcc Au.", "Our list of phases has no other structure of this formula, so none was compared."], "values": {"formation_energy_eV_per_atom": -0.066, "energy_above_hull_meV_per_atom": 0, "cohesive_energy_eV_per_atom": 3.13, "band_gap_eV": 0.0, "states_at_fermi_level_per_eV_per_atom": 0.21, "unenhanced_sommerfeld_coefficient_mJ_per_K2_per_mol_of_atoms": 0.5, "density_g_per_cm3": 11.93, "volume_Å3_per_atom": 17.07, "magnetic_order": "none", "formation_energy_with_spin_orbit_eV_per_atom": -0.065, "band_gap_with_spin_orbit_eV": 0.0, "states_at_fermi_level_with_spin_orbit_per_eV_per_atom": 0.22, "dimensions_of_bonding": 3, "is_polar": false, "nearest_neighbours_Å": {"Ag–Ag": 2.86, "Pd–Ag": 2.86, "Ag–Au": 2.9}, "neighbours": {"Pd": "12 Ag (8 at 2.86 and 4 at 2.90 Å) [cuboctahedron]", "Ag1": "8 Ag at 2.86 Å and 4 Pd at 2.90 Å [cuboctahedron]", "Ag2": "8 Ag at 2.90 Å and 4 Au at 2.90 Å [cuboctahedron]", "Ag3": "4 Au at 2.90 Å and 8 Ag at 2.90 Å [cuboctahedron]", "Ag4": "2 Pd at 2.86 Å, 8 Ag (2 at 2.86 and 6 at 2.90 Å) and 2 Au at 2.90 Å [cuboctahedron]", "Au": "12 Ag at 2.90 Å [cuboctahedron]"}, "lowest_mixture_of_other_formulas": [{"formula": "PdAg6Au", "space_group": "P4/mmm", "share_of_atoms": 0.667, "formation_energy_eV_per_atom": -0.07, "structure_is_from": "Alexandria"}, {"formula": "Ag3Au", "space_group": "Pm-3m", "share_of_atoms": 0.333, "formation_energy_eV_per_atom": -0.059, "structure_is_from": "the Materials Project"}], "energy_above_that_mixture_meV_per_atom": 0}, "structure": {"cell": {"a": 4.096, "c": 12.207}, "sites": [["Pd", "1a", 0, 0, 0], ["Ag", "1c", 0.5, 0.5, 0], ["Ag", "2e", 0, 0.5, 0.5], ["Ag", "2h", 0.5, 0.5, 0.3312], ["Ag", "4i", 0, 0.5, 0.163], ["Au", "2g", 0, 0, 0.3313]], "relaxed_in": "r²SCAN", "before_relaxation": {"source": "a calculated one from the Alexandria database", "space_group": "P4/mmm", "cell": {"a": 4.158, "c": 12.241}, "sites": [["Pd", "1a", 0, 0, 0], ["Ag", "1c", 0.5, 0.5, 0], ["Ag", "2e", 0, 0.5, 0.5], ["Ag", "2h", 0.5, 0.5, 0.3317], ["Ag", "4i", 0, 0.5, 0.1628], ["Au", "2g", 0, 0, 0.3311]]}}, "notes_on_the_results": {"notes": ["The relaxed crystal is itself among the listed phases, one from Alexandria.", "No lower state came from starting with parallel spins."]}, "run_times": {"relaxation_and_ground_state": ["The learned potential PET-MAD, first guess at the structure, which DFT may not use (12 atoms): 16 s on 4 vCPUs (Intel Xeon).", "r²SCAN single point, 5 runs (12 atoms): from 13 s (144 k-points, light settings) to 31 s (432 k-points) on 4 vCPUs (Intel Xeon), summing to 1.8 min.", "r²SCAN relaxation (12 atoms, 243 k-points, 5 steps): 13 s on 16 vCPUs (Intel Xeon).", "r²SCAN single point with band energies (12 atoms, 256 k-points, bands at 130 k-points): 20 s on 16 vCPUs (Intel Xeon).", "r²SCAN single point with density of states (12 atoms, 147 k-points, 1,176-point k-mesh for the density of states): 12 s on 16 vCPUs (Intel Xeon).", "r²SCAN+SOC single point with density of states (12 atoms, 147 k-points, 1,176-point k-mesh for the density of states): 27 s on 16 vCPUs (AMD EPYC).", "Together these used 27 vCPU-minutes."]}}